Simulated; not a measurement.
{"formula": "CsRb2AlBi2", "space_group": "Ibam", "property": "effective masses", "method": {"name": "r²SCAN+rVV10 without spin–orbit coupling or phonons, as the bare bands' conductivity masses, averaged over each edge's carriers at 300 K", "program": "The DFT code and BoltzTraP2 26.3.1"}, "notes": ["A carrier's mass is the harmonic mean over directions.", "The distance to the next band is the least at one k-point, among the states within 0.1 eV of the edge.", "Spin–orbit coupling on its heavy atoms can change the masses markedly.", "Coordinates of k are in the reciprocal axes of the conventional cell.", "The remaining notes are on the crystal's structure and ground state.", "The ground state's two gaps alone don't show whether spin–orbit coupling has inverted the bands.", "Without spin–orbit coupling, the gap in r²SCAN+rVV10 of a compound of Pb, Bi or Po can be far wider than the real one, as it is in PbTe and Bi₂Te₃.", "With spin–orbit coupling a gap in r²SCAN+rVV10 is usually too narrow, unless the bands are inverted, so it needn't be nearer the real one than the gap without."], "caution": "Some of these results are doubtful; see the notes after them.", "structure": {"cell": {"a": 9.364, "b": 15.203, "c": 7.467}, "sites": [["Cs", "4a", 0, 0, 0.25], ["Rb", "8j", 0.1898, 0.325, 0], ["Al", "4b", 0.5, 0, 0.25], ["Bi", "8j", 0.1725, 0.5927, 0]], "relaxed_in": "r²SCAN+rVV10", "starting_structure": "a calculated one from the Alexandria database"}, "values": {"electron_mass_mₑ": 0.13, "electron_masses_by_direction_mₑ": {"along a": 0.12, "along c": 0.13, "along b": 0.14}, "electron_density_of_states_mass_mₑ": 0.12, "effective_density_of_conduction_states_at_300_K_per_cm3": 1e+18, "conduction_bottom_at": "Γ", "distance_to_the_next_conduction_band_eV": 1.17, "hole_mass_mₑ": 0.83, "hole_masses_by_direction_mₑ": {"along a": 0.53, "along c": 0.62, "along b": 9.6}, "hole_density_of_states_mass_mₑ": 1.3, "effective_density_of_valence_states_at_300_K_per_cm3": 3.7e+19, "valence_top_at": "Γ", "distance_to_the_next_valence_band_eV": 0.12}, "ground_state": {"method": "r²SCAN+rVV10", "program": "dft", "energy_above_hull_meV_per_atom": 22, "magnetic_order": "none"}, "notes_on_the_results": {"notes": ["Spin–orbit coupling may invert these bands, which would make these masses false.", "With spin–orbit coupling the valence top is at a point near k = (0.01, 0.01, 0.23), so the holes' masses may differ from these."], "on_the_method": {"known_error": "Spin–orbit coupling takes much of this crystal's gap, so these masses can be far off, which our tests don't cover."}}, "run_times": {"this_property": ["r²SCAN+rVV10 single point with band energies, 6 runs (12 atoms, 48 k-points): from 8 s (bands at 87 k-points) to 18 s (bands at 162 k-points) on 16 vCPUs, summing to 89 s.", "BoltzTraP2, band interpolation and Boltzmann transport (12 atoms, 5 bands, 503 irreducible k-points): 13 s on 4 vCPUs (Intel Xeon).", "Together these used 25 vCPU-minutes."]}}